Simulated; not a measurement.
{"formula": "SrCrF5", "space_group": "C2/c", "property": "relaxed structure and formation energy", "method": {"name": "r²SCAN+U (U = 1 eV on Cr)", "program": "dft", "known_error": "On oxides and halides with a U in our tests, it missed measured formation enthalpies by 0.03 eV per atom and volumes by 1% on average. Its competing phases and elements may have used any of our builds. Put on one zero, their energies agreed within 0.13 meV per atom in nine of ten, but about one magnetic run in fifty ended in another state."}, "notes": ["A learned potential took the relaxation's first steps, and DFT finished it. No distortion of lower symmetry was looked for, except any that an order of spins or orbitals brings, so the crystal may be unstable against one.", "The hull is built from a list of measured and predicted phases of these elements, in the same method. Most of those were relaxed by a learned potential and then loosely by DFT, which in a few left the potential's cell as it was.", "The energies of the metals with a U, and of O₂, F₂ and Cl₂, each have a shift that is fitted to measured formation enthalpies.", "In our tests on fluorides of Cr and Co, the method favoured the metal's higher valence by about 0.2 eV per metal atom, which bears on the energy above the hull.", "A label such as F1 counts that element's sites, in the structure's order.", "The formation energy is relative to fcc Sr (ferromagnetic in r²SCAN, unlike the real metal; the moments lower that metal by about 8 meV per Sr atom), Cr's fitted energy and F₂'s fitted energy.", "In our tests on five chlorides and bromides, the gap in r²SCAN with a U was up to 1.5 eV too narrow. We have tested no fluoride, whose gap may be several eV too narrow.", "r²SCAN+U can choose the wrong magnetic order, or give one to a crystal that really has none."], "caution": "Some of these results are doubtful; see the notes after them.", "structure": {"cell": {"a": 9.304, "b": 6.719, "c": 7.722, "beta": 114.6}, "sites": [["Sr", "4e", 0, 0.4531, 0.25], ["Cr", "4a", 0, 0, 0], ["F", "4e", 0, 0.0628, 0.25], ["F", "8f", 0.0124, 0.282, 0.9723], ["F", "8f", 0.2209, 0.0203, 0.613]], "relaxed_in": "r²SCAN+U (U = 1 eV on Cr)", "before_relaxation": {"source": "a calculated one from the Alexandria database", "space_group": "C2/c", "cell": {"a": 9.422, "b": 6.814, "c": 7.863, "beta": 114.66}, "sites": [["Sr", "4e", 0, 0.4554, 0.25], ["Cr", "4a", 0, 0, 0], ["F", "4e", 0, 0.0641, 0.25], ["F", "8f", 0.0116, 0.2837, 0.9733], ["F", "8f", 0.2223, 0.0194, 0.6136]]}}, "values": {"formation_energy_eV_per_atom": -3.553, "energy_above_hull_meV_per_atom": 25, "band_gap_eV": 3.27, "gap_is_direct": true, "least_direct_gap_eV": 3.27, "density_g_per_cm3": 3.55, "volume_Å3_per_atom": 15.68, "magnetic_order": "antiferromagnetic", "kind_of_order_is_decided_in_this_method": true, "net_moment_μB_per_formula_unit": 0.0, "dimensions_of_bonding": 3, "is_polar": false, "nearest_neighbours_Å": {"Cr–F": 1.87, "Sr–F": 2.37}, "neighbours": {"Sr": "7 F at 2.37 to 2.62 Å [distorted SrF₇ pentagonal bipyramid]", "Cr": "6 F (2 at 1.87, 2 at 1.92 and 2 at 1.98 Å) [CrF₆ octahedron, angles 86 to 94°]", "F1": "2 Cr at 1.98 Å (155° apart) and 1 Sr at 2.62 Å", "F2": "1 Cr at 1.92 Å and 2 Sr at 2.44 and 2.48 Å", "F3": "1 Cr at 1.87 Å and 1 Sr at 2.37 Å"}, "shortest_distances_of_other_pairs_Å": {"Sr–Cr": 3.6, "Cr–Cr": 3.86, "Sr–Sr": 3.91}, "lowest_mixture_of_other_formulas": [{"formula": "Sr5Cr3F19", "space_group": "P1", "share_of_atoms": 0.771, "formation_energy_eV_per_atom": -3.725, "structure_is_from": "the Materials Project"}, {"formula": "CrF3", "space_group": "R-3c", "share_of_atoms": 0.229, "formation_energy_eV_per_atom": -3.044, "structure_is_from": "the Materials Project"}], "energy_above_that_mixture_meV_per_atom": 16}, "notes_on_the_results": {"notes": ["Through its 7 F, Sr shares edges with 2 Sr and 2 Cr, and corners with 4 Cr. Through its 6 F, Cr shares edges with 2 Sr, and corners with 4 Sr and 2 Cr (Cr–F–Cr 155°).", "The crystal lies 25 meV per atom above another structure of this formula, one built by analogy with a form of BaCrF₅, in space group P2_12_12_1. That structure has a formation energy of −3.578 eV per atom and 13.3 Å³ per atom, and is listed with 28 atoms in its primitive cell. On its own mesh of k-points, that structure's gap is 4.0 eV in r²SCAN+U (a full calculation may find another magnetic order, and a gap that differs by about 1 eV).", "The relaxed crystal is itself among the listed phases, one built by analogy with a form of CaCrF₅.", "In rougher runs, whose k-points may differ, another magnetic order lies only 2.7 meV per Cr above the one that is given, and has a gap in r²SCAN+U that is about 0.4 eV narrower.", "Occupations of the d shells' natural orbitals, out of 1 for each spin, with U = 1 eV on Cr: Cr, majority 0.98, 0.97 × 2, 0.26, 0.21 and minority 0.21, 0.17, 0.10, 0.09, 0.07.", "The band gap is direct, at the zone-boundary point k = (1, 0, 0). Here k is in the reciprocal axes of the conventional cell."]}, "run_times": {"relaxation_and_ground_state": ["The learned potential PET-OMat, first guess at the structure, which DFT may not use (14 atoms): 13 s on 4 vCPUs (AMD EPYC).", "r²SCAN+U single point, 7 runs (14 atoms): from 8 s (48 k-points, light settings) to 14 s (48 k-points, spin-polarised, light settings) on 4 vCPUs (AMD EPYC), summing to 79 s.", "r²SCAN+U single point, 9 runs (spin-polarised): from 8 s (28 atoms, 24 k-points, light settings) to 21 s (14 atoms, 196 k-points) on 16 vCPUs (AMD EPYC), summing to 1.9 min.", "r²SCAN+U relaxation (14 atoms, 48 k-points, spin-polarised, 5 steps): 12 s on 16 vCPUs (AMD EPYC).", "r²SCAN+U single point with band energies, 3 runs (14 atoms, 196 k-points, spin-polarised): from 19 s (bands at 15 k-points) to 33 s (bands at 180 k-points) on 16 vCPUs (AMD EPYC), summing to 82 s.", "Together these used 61 vCPU-minutes."]}}